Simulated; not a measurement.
{"formula": "Hf2(CN2)N2", "space_group": "P-3m1", "property": "point defect", "of": {"defect": "Hf vacancy"}, "method": {"name": "HSE06 supercell at one k-point, with the atoms held where r²SCAN left them after a search in PBEsol, and corrected for its size", "program": "VASP 6.6.1, with our DFT code for the band gap and the permittivities, and pydefect 0.10.1 for the correction", "known_error": "This sort of defect wasn't checked systematically, but donors' levels deeper than 0.1 eV were 0.3 eV from measured ones on average, and anion vacancies' 0.5 eV."}, "notes": ["Charges from +4 to −4 were calculated, in a supercell of 63 atoms whose images lie 10.1 Å apart. There, at one mean-value k-point, away from Γ, VASP relaxed 62 defect structures with PBEsol, and then, with r²SCAN, the best at each charge that the defect held. A relaxation stops, often at its first step in the second functional, once it is predicted to gain under 4 meV more in the first or 8 meV in the second, and that gain is counted. One that runs out of steps may have up to 50 meV left. The size correction (after Kumagai and Oba) uses a static permittivity of 16.9 to 18.3 by axis.", "The remaining notes are on the crystal's structure and ground state.", "The gap in r²SCAN is typically 20 to 30% too narrow, by our tests."], "caution": "Some of these results are doubtful; see the notes after them.", "values": {"host_band_gap_eV": 3.54, "stable_charges": null, "transition_levels": [{"charges": "+4/+2", "above_valence_band_eV": 0.95, "below_conduction_band_eV": 2.59}, {"charges": "+2/+1", "above_valence_band_eV": 1.72, "below_conduction_band_eV": 1.82}, {"charges": "+1/-4", "above_valence_band_eV": null, "below_conduction_band_eV": null}]}, "structure": {"cell": {"a": 3.515, "c": 8.04}, "sites": [["Hf", "2d", "1/3", "2/3", 0.3358], ["C", "1a", 0, 0, 0], ["N", "2c", 0, 0, 0.1524], ["N", "2d", "1/3", "2/3", 0.6057]], "relaxed_in": "r²SCAN", "starting_structure": "a calculated one, made by putting other elements into a structure from the Materials Project or the Crystallography Open Database and relaxing it with the learned potential PET-OMat"}, "ground_state": {"method": "r²SCAN", "program": "our DFT code", "energy_above_hull_meV_per_atom": 0, "magnetic_order": "none"}, "notes_on_the_results": {"notes": ["VASP then ran HSE06 on ten of the defect's structures and on the perfect cell, with the atoms held. Those are the states that were stable in r²SCAN or might become so, and the hybrid hasn't tested any other charge. The valence-band top is the perfect cell's highest level, moved by r²SCAN's step from its k-point to the true top, and the gap of 3.5 eV is HSE06's by our DFT code. These values leave out spin–orbit coupling, which hardly changes the ground state's gap.", "The study in r²SCAN has these doubts. The closed shell at a charge of 0 came out unstable beside a stable open one, from whose structure it wasn't started. So a lower form or spin of it may have been missed, and its energy and levels aren't settled. The closed shell at a charge of −2 came out unstable beside a stable open one, from whose structure it wasn't started. So a lower form or spin of it may have been missed, and its energy and levels aren't settled. That charge may be the lowest in mid-gap, so the energy there isn't settled. The hybrid ran only on its structures, so a level beside a charge of 0 and −2 isn't settled here either.", "A hybrid can put a charge's structures and spins in another order than r²SCAN does, and tends to favour bonds between anions. So any other one that r²SCAN had relaxed was to be repeated too, if by r²SCAN's differences of energy it would come within 0.2 eV of being stable in HSE06, or within 0.8 eV where it has more such bonds than r²SCAN's choice. That added two runs, at a charge of +2 and +1, but none of them changes the stable states.", "As the Fermi level rises through the gap, the defect's charge seems to go from +4 to +2, then +1, then −4. (+4/+2) lies 0.95 eV above the valence-band top and 2.59 eV below the conduction-band bottom. It takes more than one electron at once (negative U), and there the charge +3 lies 0.60 eV higher. (+2/+1) lies 1.72 eV above the valence-band top and 1.82 eV below the conduction-band bottom. (+1/−4) isn't settled, and came out 1.72 eV above the valence-band top and 1.82 eV below the conduction-band bottom. It takes more than one electron at once (negative U), and there the charge 0 lies 0.49 eV higher, −1 lies 0.49 eV higher, −2 lies 0.12 eV higher and −3 lies 0.04 eV higher.", "At a charge of −4, its 7 nearest N (at first 2.08 to 2.51 Å away) move by 0.1 to 0.4 Å outwards. At a charge of +1, with one unpaired electron and 71% of the atoms' spin on two N, one N atom nearby moves 1.9 Å, into the empty site, and then has 1 N at 1.18 Å. At a charge of +2, one N atom nearby moves 1.8 Å, into the empty site, and then has 1 N at 1.11 Å, while one other N atom moves 1.1 Å towards the site. At a charge of +4, one N atom nearby moves 2.6 Å, into the empty site, and then has 3 N at 1.31 to 1.39 Å.", "At a charge of +2, HSE06 leaves a force of 1.0 eV/Å, net of any in the perfect cell, on an atom, so that state might gain up to some tenths of an eV by relaxing.", "Where this defect's charge is +4, +3, +2 or +1, an atom has left its site, or a carrier lies some way off, so the defect has no clear centre. The size correction's point charge is then put at whichever of several places, among the defect's parts, makes the correction largest. One point charge describes so extended a defect only roughly, so those energies and their levels are less sure.", "At a charge of +2 and −2 at least one starting structure didn't settle, or rearranged the whole cell, and is left out. At a charge of −2 or above, the vacancy's holes can bond the anions around it in many ways. So further starting structures brought those anions together, or moved one towards the empty site. The most promising new structures, if any, were also relaxed in r²SCAN, and count where it finds them clearly lower. A still lower one isn't ruled out.", "At a charge of +4 it has in effect become N on Hf's site beside a vacancy of N. No barrier to that change was calculated, so a plain vacancy may persist, with other levels. Only the nearest neighbours are listed, so longer bonds may be left out.", "HSE06 often makes so wide a gap too narrow, by a few tenths of an eV or, in the widest, by over 2 eV, so levels may lie further from one edge or both than is given, and one just inside the true gap may be missed."]}, "run_times": {"this_property": ["Our DFT code, r²SCAN single point (7 atoms, 144 k-points): 6 s on 4 vCPUs (AMD EPYC).", "Our DFT code, HSE06 single point with band energies (7 atoms, 144 k-points, bands at 1 k-point): 23 s on 16 vCPUs (AMD EPYC).", "Our DFT code, r²SCAN single point with band energies (7 atoms, 243 k-points, bands at 4 k-points): 6 s on 4 vCPUs (AMD EPYC).", "Our DFT code, r²SCAN DFPT Γ-point phonons, permittivity and Born charges with their ground state (7 atoms, 144 k-points, further k-points of its own for the field's response): 16 s on 16 vCPUs (AMD EPYC).", "pydefect, finite-size charge corrections, 80 runs: 1 to 6 s each on 4 vCPUs, summing to 3.5 min.", "Its runs, timed or not, include those on the perfect crystal, and the semilocal search for the defect's structures."]}}